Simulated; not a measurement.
{"formula": "IrIn2Ga", "space_group": "I4_1/amd", "property": "relaxed structure and formation energy", "method": {"name": "r²SCAN", "program": "dft", "known_error": "On alloys and other crystals with few anions or none in our tests, it missed measured formation enthalpies by 0.05 eV per atom and volumes by 1.5% on average. Its competing phases and elements may have used any of our builds. Put on one zero, their energies agreed within 0.13 meV per atom in nine of ten, but about one magnetic run in fifty ended in another state."}, "notes": ["A learned potential took the relaxation's first steps, and DFT finished it. No distortion of lower symmetry was looked for, except any that an order of spins or orbitals brings, so the crystal may be unstable against one.", "The values with spin–orbit coupling rest on a further run, with no atom moved. All the others leave it out.", "The hull is built from a list of measured and predicted phases of these elements, in the same method. Most of those were relaxed by a learned potential and then loosely by DFT, which in a few left the potential's cell as it was.", "In our tests the cohesive energies of 22 transition metals missed by 0.4 eV per atom on average, and a compound carries its elements' errors in proportion.", "The formation energy is relative to fcc Ir, tetragonal In and α-Ga.", "Our list of phases has no other structure of this formula, so none was compared.", "In an intermetallic compound, boride, carbide or silicide of a transition metal, the gap in r²SCAN can be too wide as well as too narrow."], "caution": "Some of these results are doubtful; see the notes after them.", "values": {"formation_energy_eV_per_atom": -0.246, "energy_above_hull_meV_per_atom": 83, "cohesive_energy_eV_per_atom": 3.94, "band_gap_eV": 0.42, "gap_is_direct": false, "least_direct_gap_eV": 0.47, "density_g_per_cm3": 6.79, "volume_Å3_per_atom": 30.04, "magnetic_order": "none", "formation_energy_with_spin_orbit_eV_per_atom": -0.244, "band_gap_with_spin_orbit_eV": 0.48, "least_direct_gap_with_spin_orbit_eV": 0.51, "dimensions_of_bonding": 3, "is_polar": false, "nearest_neighbours_Å": {"Ir–Ga": 2.39, "Ir–In": 2.58}, "neighbours": {"Ir": "2 Ga at 2.39 Å and 4 In at 2.58 Å", "In": "2 Ir at 2.58 Å (180° apart) and 2 Ga at 3.08 Å", "Ga": "2 Ir at 2.39 Å (180° apart) and 4 In at 3.08 Å"}, "shortest_distances_of_other_pairs_Å": {"In–In": 3.74}, "lowest_mixture_of_other_formulas": [{"formula": "Ir4Ga9", "space_group": "I4_1/acd", "share_of_atoms": 0.361, "formation_energy_eV_per_atom": -0.486, "structure_is_by_analogy": true}, {"formula": "IrIn3", "space_group": "Pnma", "share_of_atoms": 0.333, "formation_energy_eV_per_atom": -0.269, "structure_is_from": "the Materials Project"}, {"formula": "Ir2In9", "space_group": "P2_1/c", "share_of_atoms": 0.306, "formation_energy_eV_per_atom": -0.212, "structure_is_by_analogy": true}], "energy_above_that_mixture_meV_per_atom": 83}, "structure": {"origin_choice": 2, "cell": {"a": 10.023, "c": 4.784}, "sites": [["Ir", "4a", 0, 0.75, 0.125], ["In", "8c", 0, 0, 0], ["Ga", "4b", 0, 0.25, 0.375]], "relaxed_in": "r²SCAN", "before_relaxation": {"source": "a calculated one from the Alexandria database", "space_group": "I4_1/amd", "origin_choice": 2, "cell": {"a": 10.129, "c": 4.836}, "sites": [["Ir", "4a", 0, 0.75, 0.125], ["In", "8c", 0, 0, 0], ["Ga", "4b", 0, 0.25, 0.375]]}}, "notes_on_the_results": {"notes": ["With a gap as narrow as this crystal's, r²SCAN can put the wrong valley lowest, as it does in Ge.", "No moments survive from a start with parallel spins.", "The band gap is indirect, from a point near k = (1, 0, 0.28) to Γ. The least direct gap lies at Γ. Here k is in the reciprocal axes of the conventional cell."]}, "run_times": {"relaxation_and_ground_state": ["The learned potential PET-MAD, first guess at the structure, which DFT may not use (8 atoms): 18 s on 4 vCPUs (Intel Xeon).", "r²SCAN single point, 4 runs (8 atoms): from 6 s (48 k-points) to 10 s (160 k-points) on 4 vCPUs (AMD EPYC), summing to 35 s.", "r²SCAN relaxation (8 atoms, 81 k-points, 4 steps): 12 s on 4 vCPUs (AMD EPYC).", "r²SCAN single point with band energies, 5 runs (8 atoms, 81 k-points): from 8 s (bands at 15 k-points) to 17 s (bands at 82 k-points) on 4 vCPUs (AMD EPYC), summing to 53 s.", "r²SCAN+SOC single point with band energies (8 atoms, 48 k-points, bands at 9 k-points): 17 s on 4 vCPUs (AMD EPYC).", "Together these used 9.0 vCPU-minutes."]}}